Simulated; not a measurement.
{"material": "amorphous SiO₂/largely crystalline HfO₂ with an oxide layer of 75% Li and 25% Ba", "family": "dipole layers between amorphous silica and largely crystalline hafnia", "design": {"dopant": "Li", "codopant": "Ba", "share": 25}, "added_cations_1e14_per_cm2": {"Ba": 1.81, "Li": 5.44}, "method": "Learned potentials made this structure. NEP89 quenched the two films, and PET-MAD relaxed them, and then, with every mass set to 25 u, melted the middle of the stack at 5000 K, held it at 3200 K for 4.5 ps, cooled it to 1400 K in 9 ps and then to 100 K, and relaxed it. r²SCAN at 500 eV (PAW, Γ point, dipole correction) then relaxed it for up to 12 steps, towards 0.12 eV/Å. Atoms tagged 0 stayed where the potentials put them, and those tagged 2 moved as one body. The undoped stacks' and crystalline oxides' values were calculated beforehand in the DFT code, with the same PAW files. A threshold shift is the vacuum step of a blank, which is the same stack with a layer of HfO₂, less this stack's.", "check_against_measurements": "This method missed its check: for six elements, differences between mean shifts were 0.32 V off, where 0.25 was allowed and predicting no change gives 0.44. That supports a large change's direction, and not its size. The other quantities are unchecked. No measured shift was compared for Ba. No measured shift was compared for Li.", "limits": "There is no silicon channel, gate metal or fixed charge, and the layer was put at the interface by hand. The potentials have no explicit long-range electrostatics. PET-MAD's energies favour large dipoles more than r²SCAN's do, so it probably exaggerates differences between layers. The slab's free faces can set its gap. The melt's height is fixed by an assumed volume for each oxide, which the added thickness mostly repeats.", "note": "This is one small glass. Its step scatters from glass to glass by 0.6 to 1.2 V, depending on the layer, so only the mean of many is a prediction. A state's shares are as the DFT code divides it among the atoms, and another division would give other shares.", "zero_of_the_shifts": "The blank only adds HfO₂ to HfO₂, which should shift nothing, yet its vacuum step lies 0.26 ± 0.05 V from that of the stack with no layer, for an unknown cause. So the zero of these shifts is unsure by about that much, and those from the blank were mostly more negative than the measured ones.", "threshold_shift_of_all_cells_V": {"mean": -1.077, "standard_error": 0.077, "cells": 126, "mean_from_the_stack_with_no_layer": -0.805}, "r2SCAN": {"vacuum_step_hafnia_less_silica_eV": -0.998, "slab_gap_eV": 4.05, "highest_filled_state_shares": {"O": 0.93, "Si": 0.03, "Hf": 0.01, "Li": 0.01, "Ba": 0.02}, "lowest_empty_state_shares": {"O": 0.39, "Si": 0.0, "Hf": 0.61, "Li": 0.0, "Ba": 0.0}, "threshold_shift_V": -0.62, "largest_force_left_eV_per_angstrom": 0.099, "dopants": {"Ba": {"effective_coordination_number": 4.85, "oxygen_bond_angstrom": 2.681, "share_of_its_oxygens_on_Si": 0.64, "share_of_its_oxygens_on_Hf": 0.55}, "Li": {"effective_coordination_number": 3.23, "oxygen_bond_angstrom": 1.993, "share_of_its_oxygens_on_Si": 0.68, "share_of_its_oxygens_on_Hf": 0.47}}, "Si_O_Si_bridges": 42, "oxygens_on_one_Si": 12, "O_O_bonds": 0}, "structure_from_the_learned_potentials": {"cell_angstrom": [10.5, 10.5, 28.0], "elements": "O O O O Si O Si O O O O O Si O O Si Si Si O Si Si O O O Si O Si O O Si O O O Si O O O O O Si Si O O Si O O O O O Si Si O O O O O O Si Si O Si O O O Si Si O O Si O O Si O O Hf Hf O O O O O O O O O Hf Hf O Hf O Hf Hf Hf Hf O O Hf O Hf O O O O O O O O Hf Hf O Hf Hf Hf O O O Hf O O O O O O Hf O Hf O O O O O O Hf Hf O O O Hf O O O O Hf Hf O O O Li O Li Li O Ba Li Li Ba Li", "tags": "1011000011011110101110010000111011011111000100010111010000001110010100101121121211222112121112222122121112122222112222212112111112122121111222121111111111111", "positions_angstrom": [[4.545, 8.626, 9.203], [8.443, 6.073, 7.82], [6.285, 3.449, 10.527], [5.005, 8.964, 11.726], [9.724, 2.888, 8.302], [2.887, 0.908, 8.006], [4.263, 3.494, 6.974], [10.034, 6.24, 5.81], [0.744, 9.142, 10.169], [9.082, 9.818, 11.714], [4.219, 4.968, 6.307], [0.98, 6.617, 14.32], [3.525, 1.736, 9.303], [3.849, 6.816, 10.909], [3.23, 5.792, 15.409], [7.697, 0.242, 5.832], [2.121, 1.669, 12.147], [8.454, 5.959, 6.187], [8.338, 2.861, 12.202], [2.567, 7.007, 14.604], [4.827, 7.238, 12.334], [3.634, 6.554, 8.169], [2.22, 6.694, 6.005], [1.461, 2.899, 12.846], [1.938, 1.7, 6.92], [7.77, 4.581, 5.597], [6.352, 8.117, 6.091], [4.83, 7.526, 5.947], [5.805, 6.05, 9.363], [5.167, 9.683, 10.252], [8.007, 4.942, 10.306], [3.028, 2.708, 6.218], [8.906, 8.828, 8.967], [9.155, 5.675, 9.252], [8.655, 2.882, 7.114], [8.802, 2.318, 9.584], [5.852, 7.55, 13.628], [3.384, 7.299, 13.209], [2.56, 1.995, 10.567], [7.935, 3.132, 10.726], [7.491, 9.409, 8.474], [9.236, 10.458, 5.388], [0.541, 7.594, 7.905], [0.147, 9.665, 11.664], [6.641, 9.567, 5.359], [3.904, 3.24, 8.566], [10.012, 4.357, 8.936], [6.768, 9.724, 9.892], [6.643, 8.289, 7.674], [4.456, 7.02, 9.438], [6.31, 5.101, 10.574], [7.814, 7.543, 16.588], [7.672, 0.173, 7.466], [0.489, 8.327, 12.594], [0.144, 10.117, 7.673], [0.609, 8.67, 5.504], [5.844, 3.1, 6.803], [0.024, 8.908, 8.753], [0.727, 7.261, 6.305], [7.322, 1.73, 5.279], [10.294, 7.725, 13.999], [3.38, 0.939, 12.958], [1.077, 0.382, 12.088], [1.306, 0.767, 5.748], [0.179, 10.134, 6.042], [4.305, 1.078, 14.353], [0.671, 2.4, 7.721], [5.882, 5.864, 11.92], [3.73, 6.478, 6.571], [7.495, 7.1, 5.545], [4.646, 0.688, 9.92], [7.357, 3.101, 6.186], [7.994, 10.461, 16.957], [2.968, 7.5, 17.861], [7.542, 7.148, 22.293], [0.816, 3.654, 18.57], [8.912, 6.911, 13.768], [8.69, 1.898, 22.72], [4.797, 3.714, 17.242], [9.016, 3.649, 20.908], [4.473, 9.992, 14.813], [2.245, 2.165, 18.407], [3.44, 5.394, 22.718], [1.042, 3.645, 20.715], [1.003, 8.897, 22.673], [1.177, 0.315, 18.619], [9.088, 1.763, 16.925], [8.691, 8.896, 22.721], [6.334, 3.768, 18.608], [6.291, 3.65, 20.708], [4.112, 9.009, 16.716], [3.942, 1.78, 17.396], [1.172, 6.963, 18.574], [7.542, 3.648, 22.294], [3.446, 8.902, 22.717], [6.25, 8.899, 22.662], [4.882, 8.9, 21.187], [10.144, 3.565, 16.983], [10.134, 8.898, 21.198], [3.445, 1.898, 22.716], [0.063, 0.207, 16.955], [3.761, 3.648, 20.9], [5.311, 7.19, 16.766], [10.024, 8.912, 15.066], [0.218, 8.936, 18.948], [3.766, 7.149, 20.908], [2.822, 10.31, 17.601], [4.881, 1.9, 21.187], [7.545, 0.147, 22.294], [1.001, 1.9, 22.675], [10.133, 1.899, 21.2], [2.295, 3.647, 22.297], [6.628, 0.074, 18.537], [2.182, 5.086, 18.144], [9.014, 7.151, 20.902], [6.245, 5.399, 22.665], [2.295, 7.148, 22.298], [6.292, 7.147, 20.706], [1.044, 7.151, 20.714], [7.508, 5.348, 18.319], [3.765, 0.151, 20.9], [5.075, 5.564, 19.058], [8.636, 2.065, 15.106], [2.3, 0.148, 22.299], [5.295, 0.243, 17.072], [6.613, 7.212, 18.448], [7.531, 2.192, 18.167], [10.281, 1.83, 19.071], [5.173, 1.85, 19.112], [0.997, 5.402, 22.666], [7.211, 4.851, 15.03], [8.688, 5.401, 22.717], [4.879, 5.398, 21.189], [3.905, 5.666, 17.276], [6.249, 1.901, 22.661], [5.285, 8.911, 18.88], [10.353, 5.384, 19.147], [7.174, 6.692, 14.851], [7.891, 8.79, 18.813], [9.018, 0.148, 20.908], [1.044, 0.147, 20.718], [6.293, 0.147, 20.708], [9.3, 8.834, 17.194], [10.129, 5.401, 21.193], [9.799, 6.749, 10.205], [10.402, 7.1, 17.13], [2.551, 8.423, 15.405], [1.195, 9.828, 15.549], [5.704, 1.758, 14.052], [9.213, 5.478, 17.497], [0.968, 7.071, 11.058], [3.418, 1.823, 15.498], [7.617, 0.151, 13.748], [6.855, 3.135, 14.48], [3.623, 9.395, 13.233], [10.036, 3.957, 13.973], [8.575, 8.217, 10.858]]}, "structure_after_r2SCAN": {"cell_angstrom": [10.5, 10.5, 28.0], "elements": "O O O O Si O Si O O O O O Si O O Si Si Si O Si Si O O O Si O Si O O Si O O O Si O O O O O Si Si O O Si O O O O O Si Si O O O O O O Si Si O Si O O O Si Si O O Si O O Si O O Hf Hf O O O O O O O O O Hf Hf O Hf O Hf Hf Hf Hf O O Hf O Hf O O O O O O O O Hf Hf O Hf Hf Hf O O O Hf O O O O O O Hf O Hf O O O O O O Hf Hf O O O Hf O O O O Hf Hf O O O Li O Li Li O Ba Li Li Ba Li", "tags": "1011000011011110101110010000111011011111000100010111010000001110010100101121121211222112121112222122121112122222112222212112111112122121111222121111111111111", "positions_angstrom": [[4.556, 8.696, 9.13], [8.443, 6.073, 7.82], [6.312, 3.518, 10.452], [5.044, 9.031, 11.647], [9.724, 2.888, 8.302], [2.887, 0.908, 8.006], [4.263, 3.494, 6.974], [10.034, 6.24, 5.81], [0.833, 9.221, 10.098], [9.213, 9.848, 11.686], [4.219, 4.968, 6.307], [1.215, 6.818, 14.283], [3.528, 1.758, 9.279], [3.905, 6.892, 10.851], [3.51, 6.007, 15.296], [7.697, 0.242, 5.832], [2.212, 1.759, 12.104], [8.454, 5.959, 6.187], [8.36, 3.041, 12.183], [2.798, 7.219, 14.538], [4.957, 7.34, 12.242], [3.634, 6.554, 8.169], [2.22, 6.694, 6.005], [1.606, 3.003, 12.822], [1.938, 1.7, 6.92], [7.77, 4.581, 5.597], [6.352, 8.117, 6.091], [4.83, 7.526, 5.947], [5.847, 6.122, 9.286], [5.184, 9.747, 10.192], [8.035, 5.021, 10.273], [3.028, 2.708, 6.218], [8.908, 8.819, 8.979], [9.21, 5.71, 9.235], [8.655, 2.882, 7.114], [8.799, 2.341, 9.59], [6.075, 7.669, 13.458], [3.557, 7.446, 13.123], [2.554, 2.058, 10.512], [7.953, 3.22, 10.695], [7.491, 9.409, 8.474], [9.236, 10.458, 5.388], [0.541, 7.594, 7.905], [0.28, 9.748, 11.599], [6.641, 9.567, 5.359], [3.904, 3.24, 8.566], [10.012, 4.357, 8.936], [6.78, 9.792, 9.862], [6.643, 8.289, 7.674], [4.494, 7.088, 9.384], [6.336, 5.168, 10.496], [8.297, 7.808, 16.4], [7.672, 0.173, 7.466], [0.719, 8.403, 12.456], [0.144, 10.117, 7.673], [0.609, 8.67, 5.504], [5.844, 3.1, 6.803], [0.024, 8.908, 8.753], [0.727, 7.261, 6.305], [7.322, 1.73, 5.279], [10.54, 7.906, 13.889], [3.515, 1.035, 12.836], [1.161, 0.482, 12.071], [1.306, 0.767, 5.748], [0.179, 10.134, 6.042], [4.612, 1.278, 14.076], [0.671, 2.4, 7.721], [5.914, 5.916, 11.841], [3.73, 6.478, 6.571], [7.495, 7.1, 5.545], [4.665, 0.749, 9.889], [7.357, 3.101, 6.186], [8.499, 10.749, 16.701], [3.52, 7.776, 17.638], [8.107, 7.459, 22.011], [1.325, 3.958, 18.283], [9.139, 7.14, 13.668], [9.254, 2.209, 22.439], [5.31, 3.994, 16.986], [9.58, 3.96, 20.626], [4.851, 10.218, 14.603], [2.751, 2.475, 18.101], [4.004, 5.706, 22.437], [1.607, 3.956, 20.433], [1.568, 9.208, 22.392], [1.69, 0.63, 18.335], [9.601, 2.057, 16.664], [9.256, 9.207, 22.439], [6.874, 4.061, 18.328], [6.855, 3.961, 20.427], [4.573, 9.279, 16.508], [4.458, 2.069, 17.128], [1.701, 7.262, 18.318], [8.107, 3.959, 22.013], [4.01, 9.213, 22.436], [6.814, 9.21, 22.38], [5.446, 9.211, 20.906], [10.655, 3.864, 16.686], [10.698, 9.21, 20.917], [4.009, 2.21, 22.435], [0.578, 0.501, 16.675], [4.326, 3.959, 20.618], [5.821, 7.41, 16.443], [10.352, 9.184, 14.857], [0.74, 9.248, 18.693], [4.33, 7.46, 20.626], [3.37, 10.606, 17.411], [5.446, 2.211, 20.906], [8.11, 0.458, 22.012], [1.565, 2.211, 22.394], [10.697, 2.21, 20.918], [2.859, 3.958, 22.016], [7.139, 0.39, 18.254], [2.724, 5.386, 17.983], [9.579, 7.462, 20.621], [6.809, 5.71, 22.383], [2.859, 7.459, 22.017], [6.856, 7.458, 20.425], [1.608, 7.462, 20.432], [8.044, 5.634, 18.065], [4.329, 0.462, 20.619], [5.623, 5.862, 18.79], [9.017, 2.33, 14.893], [2.864, 0.459, 22.018], [5.816, 0.532, 16.776], [7.143, 7.506, 18.199], [8.066, 2.475, 17.934], [10.809, 2.146, 18.796], [5.708, 2.137, 18.831], [1.562, 5.714, 22.384], [7.476, 5.06, 14.832], [9.252, 5.712, 22.436], [5.443, 5.709, 20.908], [4.41, 5.91, 17.052], [6.813, 2.212, 22.38], [5.798, 9.192, 18.562], [10.872, 5.69, 18.864], [7.37, 6.904, 14.762], [8.4, 9.101, 18.595], [9.582, 0.459, 20.627], [1.608, 0.458, 20.437], [6.857, 0.458, 20.426], [9.787, 9.119, 16.986], [10.693, 5.712, 20.912], [9.919, 6.762, 10.177], [10.92, 7.412, 16.888], [2.881, 8.682, 15.251], [1.529, 10.116, 15.204], [5.972, 1.945, 13.615], [9.75, 5.799, 17.242], [1.206, 7.21, 10.906], [3.852, 2.084, 15.264], [7.896, 0.327, 13.761], [7.144, 3.406, 13.9], [3.827, 9.494, 13.195], [10.236, 4.28, 13.787], [8.727, 8.155, 11.002]]}, "run_times": ["melt and quench of 2 cells with the learned potential PET-MAD, 64 runs (157 atoms): 1,957 to 4,808 s each on 4 vCPUs (AMD EPYC, Intel Xeon).", "r²SCAN relaxation, 126 runs (157 atoms): 85 to 944 s each on 16 vCPUs (AMD EPYC, Intel Xeon).", "HSE06 single point, 4 runs (157 atoms): 383 to 562 s each on 16 vCPUs (AMD EPYC)."]}